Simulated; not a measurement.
{"formula": "MgCrF5", "space_group": "C2/c", "property": "dielectric response", "method": {"name": "r²SCAN+U (U = 1 eV on Cr) finite displacements for the vibrations and the Born charges, by forces and Berry phases, and HSE06 perturbation theory for the electronic permittivity, at 0 K, in its magnetic order", "program": "dft", "known_error": "In our tests of this method on magnetic insulators in which HSE06 gave a value, most of them with a U, the electronic permittivity was typically 5% from the measured one (12 crystals, whose mean errors reached 10%), and the static one typically 7% (15, many measured at room temperature, whose mean errors reached 21%)."}, "notes": ["Perturbation theory here doesn't take r²SCAN with spin, so the electronic permittivity is HSE06's, on the same structure.", "The indices and the reflectance, at normal incidence, hold well below the gap and above the vibrations, and the polarisability is by Clausius and Mossotti's relation. A single permittivity is a mean over directions, and the single index and the reflectance follow from the mean electronic permittivity. The principal indices are listed lowest first, and the birefringence is their spread.", "Tensors have x along a and y in the plane of a and b, and a Born tensor is that of the atom at its site's listed position, with a row for each direction of the field. An element's sites are numbered in the structure's order.", "The listed frequencies are harmonic, at Γ and transverse, with each degenerate set given once. Stability away from Γ wasn't calculated.", "The remaining notes are on the crystal's structure and ground state.", "In our tests on five chlorides and bromides, the gap in r²SCAN with a U was up to 1.5 eV too narrow. We have tested no fluoride, whose gap may be several eV too narrow.", "r²SCAN+U can choose the wrong magnetic order, or give one to a crystal that really has none."], "caution": "The crystal's structure or ground state is in some doubt; see the notes after the results.", "structure": {"cell": {"a": 8.374, "b": 6.105, "c": 7.251, "beta": 115.75}, "sites": [["Mg", "4e", 0, 0.4708, 0.25], ["Cr", "4a", 0, 0, 0], ["F", "4e", 0, 0.1121, 0.25], ["F", "8f", 0.0219, 0.3035, 0.9576], ["F", "8f", 0.247, 0.0404, 0.6346]], "relaxed_in": "r²SCAN+U (U = 1 eV on Cr)", "starting_structure": "a calculated one from the Materials Project"}, "values": {"static_permittivity": 11.4, "electronic_permittivity": 2.18, "ionic_permittivity": 9.24, "refractive_index": 1.48, "principal_refractive_indices": [1.47, 1.476, 1.487], "birefringence": 0.017, "reflectance_below_the_gap": 0.037, "electronic_polarisability_Å3_per_formula_unit": 5.64, "static_permittivity_tensor": [[8.88, 0, -8.12], [0, 6.96, 0], [-8.12, 0, 18.4]], "electronic_permittivity_tensor": [[2.17, 0, 0.01], [0, 2.21, 0], [0.01, 0, 2.17]], "born_charges_e": [{"site": "Mg", "mean": 2.3, "tensor": [[2.33, 0, 0.07], [0, 2.42, 0], [0.12, 0, 2.15]]}, {"site": "Cr", "mean": 3.1, "tensor": [[3.11, -0.23, 0.05], [-0.06, 3.08, 0.02], [0.04, 0.28, 3.12]]}, {"site": "F1", "mean": -1.09, "tensor": [[-0.77, 0, 0.6], [0, -0.79, 0], [0.6, 0, -1.72]]}, {"site": "F2", "mean": -1.09, "tensor": [[-0.69, -0.17, 0.13], [-0.13, -1.69, 0.18], [0.13, 0.18, -0.88]]}, {"site": "F3", "mean": -1.07, "tensor": [[-1.64, -0.11, -0.49], [-0.09, -0.67, -0.05], [-0.51, -0.04, -0.9]]}], "infrared_active_frequencies_cm-1": [52, 147, 165, 182, 186, 213, 230, 239, 253, 279, 296, 319, 329, 353, 451, 479, 526, 543, 554, 607, 620], "permittivity_that_each_adds": [5.72, 0.01, 0.31, 0.32, 0.18, 0.63, 0.22, 0.01, 0.13, 0.04, 0.27, 0.16, 0.23, 0.05, 0.02, 0.0, 0.19, 0.25, 0.09, 0.37, 0.04], "other_optical_frequencies_cm-1": [57, 87, 111, 111, 172, 212, 239, 255, 270, 289, 341, 346, 359, 523, 524, 568, 621, 663], "highest_polar_longitudinal_frequency_cm-1": 760}, "ground_state": {"method": "r²SCAN+U", "program": "dft", "energy_above_hull_meV_per_atom": 50, "magnetic_order": "ferromagnetic", "kind_of_order_is_decided_in_this_method": false}, "notes_on_the_results": {"notes": ["Of the 9.24 that the ions add to the mean permittivity, 5.72 comes from the vibration at 52 cm⁻¹ (kinetic energy 59% F, 24% Mg and 18% Cr). The polar vibrations' mean frequency, weighted by what each adds and taken over inverse squares, is 65 cm⁻¹.", "The lowest optical vibration's kinetic energy is 59% F, 24% Mg and 18% Cr, and the highest one's 86% F and 14% Mg.", "The structure's symmetry forbids piezoelectricity.", "For comparison, the crystal was relaxed again and calculated wholly in PBEsol, with a U of 2.8 eV on Cr. Its volume there is 0.7% larger. Its gap on the k-mesh is then 2.54 eV. That gives a mean electronic permittivity of 2.41 and a static one of 10.4, with the lowest vibration at 57 cm⁻¹. That relaxation, and any run in PBEsol with phonons or Berry phases, count in this record's times, but not in its values.", "The remaining notes are on the crystal's structure and ground state.", "Another structure of this formula, one built by analogy with a form of BaCrF₅, in space group P2_12_12_1, lies 7 meV per atom below the crystal.", "The magnetic order is undecided, since the lowest states are too close to rank with confidence.", "The gap depends on the order: in r²SCAN+U and on the same k-points, another state, with opposed spins and no net moment, has a gap that is 0.17 eV wider."]}, "run_times": {"this_property": ["r²SCAN+U finite-difference Γ-point phonons with their ground state (14 atoms, 60 k-points, spin-polarised): 2.5 min on 16 vCPUs (Intel Xeon).", "r²SCAN+U single point with Berry-phase polarisation (14 atoms, 100 k-points, spin-polarised): 22 s on 4 vCPUs (Intel Xeon).", "r²SCAN+U single point with Berry-phase polarisation, 21 runs (14 atoms, 100 k-points, spin-polarised): 9 to 26 s each on 16 vCPUs, summing to 6.1 min.", "HSE06 single point (14 atoms, 16 k-points, spin-polarised): 21 s on 16 vCPUs (Intel Xeon).", "HSE06 DFPT permittivity and Born charges with their ground state (14 atoms, 16 k-points, further k-points of its own for the field's response, spin-polarised): 5.2 min on 16 vCPUs (Intel Xeon).", "PBEsol+U single point (14 atoms, 60 k-points, spin-polarised): 10 s on 4 vCPUs (AMD EPYC).", "PBEsol+U single point (14 atoms, 245 k-points, spin-polarised): 11 s on 16 vCPUs (AMD EPYC).", "PBEsol+U relaxation (14 atoms, 60 k-points, spin-polarised, 5 steps): 8 s on 16 vCPUs (AMD EPYC).", "PBEsol+U single point with band energies, 2 runs (14 atoms, 245 k-points, spin-polarised): 13 s (bands at 29 k-points) and 20 s (bands at 115 k-points) on 16 vCPUs (AMD EPYC).", "PBEsol+U DFPT Γ-point phonons, permittivity and Born charges with their ground state (14 atoms, 100 k-points, further k-points of its own for the field's response, spin-polarised): 80 s on 16 vCPUs (Intel Xeon).", "Together these used 4.4 vCPU-hours."]}}